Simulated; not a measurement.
{"formula": "NaTlOsF6", "space_group": "P312", "property": "refractive index and optical absorption", "method": {"name": "r²SCAN by independent particles, moved to HSE06's gap, without excitons, local fields, phonons or spin–orbit coupling", "program": "dft", "known_error": "We have no test on magnets, and in our tests on 54 other crystals with direct gaps over 1.2 eV, it missed the refractive index measured below the gap by 3% on average."}, "notes": ["Spin–orbit coupling, which is left out, may change the gap and this spectrum.", "The onsets share the error of HSE06's gap. In our one test on a magnet of a 4d or 5d metal HSE06's gap was about 2 eV wider than the measured one, and in 44 magnetic insulators of 3d metals it missed by 0.7 eV on average.", "Coordinates of k are in the reciprocal axes of the conventional cell.", "The remaining notes are on the crystal's structure and ground state.", "The magnetic orders were compared without spin–orbit coupling, which is strong on Os, and can change which is lowest.", "r²SCAN can choose the wrong magnetic order, or give one to a crystal that really has none."], "caution": "Some of these results are doubtful; see the notes after them.", "values": {"refractive_index_at_long_wavelengths": 1.57, "electronic_permittivity": 2.47, "refractive_index_at_589_nm": 1.62, "refractive_index_at_589_nm_by_polarisation": {"across c": 1.61, "along c": 1.62}, "birefringence_at_long_wavelengths": 0.005, "birefringence_at_589_nm": 0.021, "abbe_number": null, "onset_of_direct_absorption_at_1_per_μm_eV": 2.29, "onset_above_band_gap_eV": 0.05, "onset_of_direct_absorption_at_10_per_μm_eV": 5.28, "direct_absorption_at_589_nm_per_μm": 0, "efficiency_of_an_ideal_solar_cell_0.5_μm_thick_by_direct_absorption_percent": 4.0}, "structure": {"cell": {"a": 5.754, "c": 5.74}, "sites": [["Na", "1a", 0, 0, 0], ["Tl", "1d", "1/3", "2/3", 0.5], ["Os", "1e", "2/3", "1/3", 0], ["F", "6l", 0.3775, 0.0566, 0.8118]], "relaxed_in": "r²SCAN", "starting_structure": "a calculated one from the Alexandria database"}, "ground_state": {"method": "r²SCAN", "program": "dft", "energy_above_hull_meV_per_atom": 47, "magnetic_order": "ferromagnetic", "kind_of_order_is_decided_in_this_method": false}, "notes_on_the_results": {"notes": ["Every transition is moved up by 1.56 eV, which makes the least direct gap 2.29 eV, as in HSE06. The band gap in HSE06 is 2.24 eV, and without phonons nothing is absorbed between the two.", "The transition across r²SCAN's least direct gap, at a point near k = (0.24, 0.24, 0.43), is forbidden or nearly so: its Kane energy 2|p|²/m is under 0.01 eV. No transition at that point up to 3.0 eV higher has a mean Kane energy of 1 eV.", "The polarisations' onsets lie close together: their spread, from where one reaches 1 per μm to where all do, is 0.04 eV.", "Up to 9 eV, the mean ε₂, smoothed by 0.1 eV, has peaks of 0.90 at 5.4 eV, 3.0 at 7.6 eV and 2.2 at 8.4 eV.", "The mean index doesn't rise from 656 nm to 486, where it is 1.60 and 1.55, so it has no Abbe number.", "Sunlight (AM1.5G) offers 9.9 mA/cm² above the band gap of 2.24 eV, of which a film 500 nm thick on a mirror, with no reflection at its front, absorbs 2.3. With only the radiative loss of a perfect absorber with that gap, a film's efficiency would be 4.0%. That is as uncertain as the absorption near the edge.", "The shift exceeds the gap that it corrects, so the strength of the absorption near the edge is uncertain. Where that absorption is strong, the index is uncertain too, even at long wavelengths. In a magnet one shift for all transitions is crude, and those within an ion's own shell, which colour many such crystals, are missing. Its magnetic order, with its orbitals, has less symmetry than the given structure, and so adds to any difference between polarisations. Domains, or warmth, would average that part out. With Tl, spin–orbit coupling could lower the edge by anything from almost nothing to about 1.2 eV, and no value from this spectrum is corrected for that. If p, d or f levels of Tl and Os form a band edge, spin–orbit coupling mixes them, which can brighten a weak or forbidden transition, though not one that parity forbids.", "The order of its spins splits polarisations that the given structure makes alike, so the spread of the onsets is unsure, and the birefringence may owe something to that order.", "The remaining notes are on the crystal's structure and ground state.", "The magnetic order is undecided, since the lowest states are too close to rank with confidence.", "The gap depends on the order: in r²SCAN and on the same k-points, another state, with opposed spins and no net moment, has a gap that is 0.07 eV wider.", "A distortion to a lower symmetry strains the crystal by up to 1.2% and shifts atoms by up to 0.08 Å, which is averaged out in the structure that is given.", "Without a U, the gap in r²SCAN of a compound with moments on an open d shell can be several times too narrow."]}, "run_times": {"this_property": ["HSE06 single point with band energies (9 atoms, 45 k-points, bands at 8 k-points, spin-polarised): 52 s on 16 vCPUs (Intel Xeon).", "r²SCAN single point with independent-particle optics (9 atoms, 240 k-points, 120-point k-mesh for the optics, 79 bands, k·p interpolation between the k-points, spin-polarised): 56 s on 16 vCPUs (Intel Xeon).", "r²SCAN single point with independent-particle optics (9 atoms, 240 k-points, 1 k-point for the optics, 18 empty bands, spin-polarised): 63 s on 16 vCPUs (Intel Xeon).", "Together these used 46 vCPU-minutes."]}}